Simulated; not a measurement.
{"formula": "RbAgAu2S2", "space_group": "C2/m", "property": "relaxed structure and formation energy", "method": {"name": "r²SCAN+rVV10", "program": "dft"}, "notes": ["A learned potential took the relaxation's first steps, and DFT finished it. No distortion of lower symmetry was looked for, except any that an order of spins or orbitals brings, so the crystal may be unstable against one.", "The values with spin–orbit coupling rest on a further run, with no atom moved. All the others leave it out.", "The hull is built from a list of measured and predicted phases of these elements, in the same method. Most of those were relaxed by a learned potential and then loosely by DFT, which in a few left the potential's cell as it was.", "In our tests the cohesive energies of 22 transition metals missed by 0.4 eV per atom on average, and a compound carries its elements' errors in proportion.", "The formation energy is relative to bcc Rb, fcc Ag, fcc Au and orthorhombic S₈.", "Our list of phases has no other structure of this formula, so none was compared.", "r²SCAN+rVV10 puts Cu's and Ag's filled d levels too high, so such a compound's gap is typically 0.6 to 1.1 eV too narrow, and can close.", "With spin–orbit coupling a gap in r²SCAN+rVV10 is usually too narrow, so it needn't be nearer the real one than the gap without."], "values": {"formation_energy_eV_per_atom": -0.487, "energy_above_hull_meV_per_atom": 5, "cohesive_energy_eV_per_atom": 3.45, "band_gap_eV": 1.66, "gap_is_direct": false, "least_direct_gap_eV": 1.93, "density_g_per_cm3": 6.84, "volume_Å3_per_atom": 26.34, "magnetic_order": "none", "formation_energy_with_spin_orbit_eV_per_atom": -0.477, "band_gap_with_spin_orbit_eV": 1.55, "least_direct_gap_with_spin_orbit_eV": 1.82, "dimensions_of_bonding": 3, "is_polar": false, "nearest_neighbours_Å": {"Au–S": 2.33, "Ag–S": 2.42, "Rb–S": 3.41}, "neighbours": {"Rb": "6 S (2 at 3.41 and 4 at 3.68 Å)", "Ag": "2 S at 2.42 Å (180° apart) and 4 Au at 2.93 Å", "Au": "2 S at 2.33 Å (180° apart) and 2 Ag at 2.93 Å", "S": "2 Au at 2.33 Å, 1 Ag at 2.42 Å and 3 Rb (1 at 3.41 and 2 at 3.68 Å)"}, "shortest_distances_of_other_pairs_Å": {"Au–Au": 3.15, "Rb–Au": 3.78}, "lowest_mixture_of_other_formulas": [{"formula": "Rb4Au6S5", "space_group": "P-62c", "share_of_atoms": 0.577, "formation_energy_eV_per_atom": -0.715, "structure_is_from": "the Materials Project"}, {"formula": "AgAuS", "space_group": "Cc", "share_of_atoms": 0.308, "formation_energy_eV_per_atom": -0.116, "structure_is_from": "our own calculations"}, {"formula": "RbAg5S3", "space_group": "P-62c", "share_of_atoms": 0.115, "formation_energy_eV_per_atom": -0.38, "structure_is_from": "the Materials Project"}], "energy_above_that_mixture_meV_per_atom": 5}, "structure": {"cell": {"a": 9.888, "b": 6.291, "c": 5.092, "beta": 93.63}, "sites": [["Rb", "2a", 0, 0, 0], ["Ag", "2d", 0, 0.5, 0.5], ["Au", "4f", 0.25, 0.25, 0.5], ["S", "4i", 0.3256, 0, 0.8134]], "relaxed_in": "r²SCAN+rVV10", "before_relaxation": {"source": "a guess, made by putting other elements into another crystal's structure, and relaxing or resizing it with learned potentials", "space_group": "C2/m", "cell": {"a": 9.875, "b": 6.336, "c": 5.501, "beta": 93.39}, "sites": [["Rb", "2a", 0, 0, 0], ["Ag", "2d", 0, 0.5, 0.5], ["Au", "4f", 0.25, 0.25, 0.5], ["S", "4i", 0.3233, 0, 0.7896]]}}, "notes_on_the_results": {"notes": ["No moments survive from a start with parallel spins.", "The band gap is indirect, from the zone-boundary point k = (0, 0, 0.5) to the zone-boundary point k = (1, 0, 0). The least direct gap lies at the zone-boundary point k = (0, 0, 0.5). Here k is in the reciprocal axes of the conventional cell."], "on_the_method": {"known_error": "On compounds with a large volume per atom in our tests, it missed measured formation enthalpies by 0.06 eV per atom and volumes by 1.7% on average. Its competing phases and elements may have used any of our builds. Put on one zero, their energies agreed within 0.13 meV per atom in nine of ten, but about one magnetic run in fifty ended in another state."}}, "run_times": {"relaxation_and_ground_state": ["The learned potential PET-MAD, first guess at the structure, which DFT may not use (6 atoms): 14 s on 4 vCPUs (Intel Xeon).", "r²SCAN+rVV10 single point, 3 runs (6 atoms): from 7 s (48 k-points) to 21 s (240 k-points) on 4 vCPUs, summing to 37 s.", "r²SCAN+rVV10 relaxation (6 atoms, 50 k-points, 7 steps): 13 s on 4 vCPUs (AMD EPYC).", "r²SCAN+rVV10 single point with band energies, 2 runs (6 atoms, 60 k-points): 7 s (bands at 10 k-points) and 26 s (bands at 122 k-points) on 4 vCPUs (Intel Xeon).", "r²SCAN+rVV10+SOC single point with band energies, 2 runs (6 atoms, 48 k-points): 5 s (with a search for the band edges over many further k-points) and 7 s (bands at 11 k-points) on 16 vCPUs (AMD EPYC).", "Together these used 9.7 vCPU-minutes."]}}